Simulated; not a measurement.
{"material": "GaN with Ca on 33.3% of the cation sites and Ta on 16.7% of the cation sites, stress-free", "series": ["GaN with 16 X on cation sites and 8 Ta on cation sites, in a cell of 48 formula units, stress-free: the element X changes", "GaN with 16 Ca on cation sites and 8 X on cation sites, in a cell of 48 formula units, stress-free: the element X changes", "GaN with 2n Ca on cation sites and n Ta on cation sites, in a cell of 48 formula units, stress-free: the number n changes"], "method": "Plane-wave PAW DFT in our DFT code, with static nuclei, in a neutral periodic cell of 48 formula units, Ga24Ca16Ta8N48. Structures were searched with the learned potential PET-MAD, which also proposed the steps, and relaxed on r²SCAN+rVV10's forces at the k-point (¼, ¼, ¼). Values in r²SCAN, PBEsol and LDA are each relaxed again in that functional, on its own lattice, and HSE06's are single points on the r²SCAN+rVV10 structures. Energies, gaps and charges are taken on four k-points that include Γ, after a search for lower electronic states, which also tries spin in the main method, and in the others if the gap is narrow. A gap is between the last filled and the first empty level there, a defect's included. The smooth cutoff is centred at 570 eV, or 510 eV in HSE06. The cell's size and c/a are free, and it keeps its hexagonal or cubic shape. The cations are in one fixed quasi-random arrangement. Coordinations are Hoppe's effective ones, with their weighted bond lengths. The layered structure is the wurtzite's own cell, relaxed with each column's mean buckling held at zero, so it needn't be a minimum. Rock salt and zinc blende have a quasi-random arrangement of their own. Two cells' levels are lined up by the mean electrostatic potential at their N atoms. There is no vibrational, surface or interface energy.", "known_errors": ["The checks against measurements give mean differences, for r²SCAN+rVV10 unless another method is named. Our marks were set beforehand. A value's is in brackets, and changes between compositions or stresses have to be within 50% of their size, with 80% going the right way.", "The lattice constant a, against AlScN and GaScN films: 0.8% off on 13 values (mark 1%); the changes are 31% off; 9 of 9 go the right way. This met our marks.", "The ratio c/a, against AlScN, AlBN, GaScN and ZnMgO films: 0.9% off on 20 values (mark 1.5%); the changes are 33% off; 12 of 12 go the right way. This met our marks.", "The HSE06 gap, against AlScN, AlBN, AlYN and ZnMgO films: 12% off on 13 values (mark 10%); the changes are 39% off; 7 of 8 go the right way. This missed our marks.", "The dopant's share past which rock salt is lower than wurtzite, against where it first appears in films: 33% off on 4 values (mark 25%). This missed our marks. It's 49% against 35 to 40% in AlScN, 37% against 58% in ZnMgO, and 19% against 30% in AlCrN.", "Other dopants weren't checked, nor the effects of vacancies or strain.", "VASP's r²SCAN+rVV10 differs by 1% on 7 energies (of 339 meV per formula unit on average).", "In undoped crystals, on 33 energies (of 350 meV per formula unit on average), the differences from the RPA are 3% for r²SCAN+rVV10, 5% for r²SCAN, 9% for PBEsol, 6% for LDA and 4% for HSE06.", "A doped cell's stress-free phases are searched twice, the second time harder. So a lower form may remain.", "Another quasi-random arrangement of the dopants changed 36 energies between phases by 5% on average, and 27 meV per formula unit at most."], "doubts": ["Some of these results are doubtful; see the notes after them."], "energy_over_the_wurtzite_phase_meV_per_formula_unit": {"layered hexagonal (held flat)": {"r²SCAN+rVV10": 111.6, "r²SCAN": 125.0, "PBEsol": 92.9, "LDA": 93.2, "HSE06": 123.6, "methods_agree_on_the_sign": "yes"}, "rock salt": {"r²SCAN+rVV10": 93.7, "PBEsol": 85.9, "LDA": 76.2, "HSE06": 148.7, "methods_agree_on_the_sign": "yes among these, but there is no value in r²SCAN"}, "zinc blende": {"r²SCAN+rVV10": 48.9, "r²SCAN": 50.3, "PBEsol": 46.6, "LDA": 57.7, "HSE06": 52.8, "methods_agree_on_the_sign": "yes"}}, "lowest_of_these": {"r²SCAN+rVV10": "wurtzite", "r²SCAN": "wurtzite", "PBEsol": "wurtzite", "LDA": "wurtzite", "HSE06": "wurtzite"}, "changes": {"from": "GaN, stress-free", "the layered hexagonal (held flat) phase's energy over the wurtzite phase's, in meV per formula unit": {"r²SCAN+rVV10": -378.6, "r²SCAN": -370.4, "PBEsol": -375.2, "LDA": -393.8, "HSE06": -366.1, "methods_agree_on_the_sign": "yes"}, "the rock salt phase's energy over the wurtzite phase's, in meV per formula unit": {"r²SCAN+rVV10": -797.6, "PBEsol": -774.6, "LDA": -804.4, "HSE06": -806.4, "methods_agree_on_the_sign": "yes among these, but there is no value in r²SCAN"}, "the zinc blende phase's energy over the wurtzite phase's, in meV per formula unit": {"r²SCAN+rVV10": 35.2, "r²SCAN": 36.3, "PBEsol": 35.0, "LDA": 46.9, "HSE06": 33.9, "methods_agree_on_the_sign": "yes"}, "the wurtzite phase's gap, in eV": {"r²SCAN+rVV10": -1.06, "r²SCAN": -1.07, "PBEsol": -0.91, "LDA": -0.77, "HSE06": -1.21, "methods_agree_on_the_sign": "yes"}, "the wurtzite phase's last filled and first empty levels, in eV": {"HSE06": [0.57, -0.65]}}, "phases": {"wurtzite": {"search": "PET-MAD relaxed 75 starts, of which 75 kept this phase, and r²SCAN+rVV10 refined 5.", "r²SCAN+rVV10": {"a_A": 3.464, "c_A": 5.309, "c_over_a": 1.533, "mean_u": 0.39, "least_and_most_buckling_of_a_column_A": [0.21, 0.9], "volume_per_cation_site_A3": 27.59, "by_element": {"Ga": {"coordination": 3.6, "bond_A": 1.952, "bader_charge_e": 1.6}, "Ta": {"coordination": 3.9, "bond_A": 1.956, "bader_charge_e": 2.46}, "Ca": {"coordination": 3.9, "bond_A": 2.3, "bader_charge_e": 1.45}, "N": {"coordination": 3.1, "bond_A": 1.991, "bader_charge_e": -1.69}}}, "r²SCAN": {"a_A": 3.473, "c_A": 5.359}, "PBEsol": {"a_A": 3.461, "c_A": 5.329}, "LDA": {"a_A": 3.413, "c_A": 5.219}, "gap_eV": {"r²SCAN+rVV10": 1.31, "r²SCAN": 1.29, "PBEsol": 0.98, "LDA": 1.36, "HSE06": 2.05}}, "layered hexagonal (held flat)": {"r²SCAN+rVV10": {"a_A": 3.673, "c_A": 4.512, "c_over_a": 1.229, "mean_u": 0.5, "least_and_most_buckling_of_a_column_A": [0.0, 0.0], "volume_per_cation_site_A3": 26.36, "by_element": {"Ga": {"coordination": 4.0, "bond_A": 2.007, "bader_charge_e": 1.62}, "Ta": {"coordination": 4.5, "bond_A": 2.022, "bader_charge_e": 2.51}, "Ca": {"coordination": 4.8, "bond_A": 2.326, "bader_charge_e": 1.44}, "N": {"coordination": 3.7, "bond_A": 2.066, "bader_charge_e": -1.71}}}, "r²SCAN": {"a_A": 3.683, "c_A": 4.525}, "PBEsol": {"a_A": 3.678, "c_A": 4.492}, "LDA": {"a_A": 3.642, "c_A": 4.449}, "gap_eV": {"r²SCAN+rVV10": 1.69, "r²SCAN": 1.73, "PBEsol": 1.37, "LDA": 1.33, "HSE06": 2.4}, "last_filled_and_first_empty_levels'_shifts_from_the_wurtzite_phase_eV": {"HSE06": [-0.38, -0.02]}}, "rock salt": {"search": "PET-MAD relaxed 59 starts, of which 59 kept this phase, and r²SCAN+rVV10 refined 5.", "r²SCAN+rVV10": {"a_A": 4.561, "volume_per_cation_site_A3": 23.72, "by_element": {"Ga": {"coordination": 4.3, "bond_A": 2.042, "bader_charge_e": 1.6}, "Ta": {"coordination": 4.8, "bond_A": 2.058, "bader_charge_e": 2.56}, "Ca": {"coordination": 5.5, "bond_A": 2.414, "bader_charge_e": 1.45}, "N": {"coordination": 3.9, "bond_A": 2.097, "bader_charge_e": -1.71}}}, "PBEsol": {"a_A": 4.555}, "LDA": {"a_A": 4.509}, "gap_eV": {"r²SCAN+rVV10": 1.9, "PBEsol": 1.52, "LDA": 1.5, "HSE06": 2.61}, "last_filled_and_first_empty_levels'_shifts_from_the_wurtzite_phase_eV": {"HSE06": [-0.55, 0.01]}}, "zinc blende": {"search": "PET-MAD relaxed 51 starts, of which 51 kept this phase, and r²SCAN+rVV10 refined 2.", "r²SCAN+rVV10": {"a_A": 4.795, "volume_per_cation_site_A3": 27.56, "by_element": {"Ga": {"coordination": 3.7, "bond_A": 1.965, "bader_charge_e": 1.59}, "Ta": {"coordination": 3.8, "bond_A": 1.94, "bader_charge_e": 2.41}, "Ca": {"coordination": 3.9, "bond_A": 2.303, "bader_charge_e": 1.45}, "N": {"coordination": 3.1, "bond_A": 1.993, "bader_charge_e": -1.68}}}, "r²SCAN": {"a_A": 4.809}, "PBEsol": {"a_A": 4.794}, "LDA": {"a_A": 4.745}, "gap_eV": {"r²SCAN+rVV10": 1.14, "r²SCAN": 1.14, "PBEsol": 0.85, "LDA": 0.92, "HSE06": 1.77}, "last_filled_and_first_empty_levels'_shifts_from_the_wurtzite_phase_eV": {"HSE06": [-0.01, -0.28]}}}, "r²SCAN+rVV10_structure_of_the_wurtzite_phase": {"cell_A": [[10.393, 0.0, 0.0], [0.0, 12.001, 0.0], [0.0, 0.0, 10.618]], "fractional_positions": {"Ga": "0.9870 0.0076 0.9845; 0.1521 0.2409 0.9921; 0.9953 0.0018 0.5039; 0.1601 0.2576 0.4981; 0.9957 0.1698 0.7511; 0.1473 0.4113 0.7685; 0.0002 0.6686 0.2711; 0.9891 0.4636 0.5169; 0.9528 0.6362 0.7312; 0.3439 0.1730 0.2656; 0.5136 0.4264 0.2675; 0.5045 0.2598 0.5032; 0.5132 0.9264 0.2786; 0.5059 0.9645 0.7594; 0.8285 0.2403 0.9831; 0.6722 0.0045 0.5078; 0.8336 0.2503 0.5070; 0.6725 0.1680 0.7531; 0.8246 0.3976 0.7584; 0.6664 0.4908 0.9899; 0.8307 0.9203 0.2720; 0.6889 0.4832 0.5059; 0.8357 0.7423 0.4972; 0.6788 0.6331 0.7549", "Ta": "0.9958 0.1590 0.2495; 0.1645 0.7614 0.4884; 0.1700 0.9304 0.7510; 0.3236 0.1806 0.7386; 0.3442 0.6745 0.2686; 0.3159 0.6587 0.7576; 0.6679 0.1668 0.2606; 0.6760 0.6701 0.2537", "Ca": "0.1550 0.4180 0.2251; 0.9836 0.5100 0.9682; 0.1531 0.7555 0.0072; 0.1684 0.9304 0.2371; 0.3440 0.0136 0.0054; 0.5045 0.2592 0.9932; 0.3415 0.0106 0.4803; 0.4952 0.4359 0.7388; 0.3253 0.4983 0.0060; 0.5208 0.7336 0.9619; 0.3200 0.4867 0.4888; 0.5285 0.7445 0.5259; 0.6769 0.9925 0.0050; 0.8344 0.4234 0.2297; 0.8648 0.7413 0.0016; 0.8335 0.9070 0.7367", "N": "0.9723 0.0097 0.1961; 0.1639 0.2097 0.1824; 0.9968 0.1588 0.4370; 0.1303 0.4011 0.4371; 0.0253 0.0167 0.6853; 0.1542 0.2513 0.6863; 0.9939 0.1653 0.9377; 0.1506 0.3906 0.9496; 0.9925 0.5423 0.1772; 0.1775 0.7394 0.2369; 0.0041 0.6743 0.4602; 0.1425 0.9151 0.4499; 0.9847 0.4754 0.6998; 0.2007 0.7816 0.6706; 0.0300 0.6786 0.8734; 0.1539 0.9409 0.9292; 0.3657 0.0155 0.2319; 0.5124 0.2549 0.2200; 0.3320 0.2052 0.4456; 0.5302 0.4121 0.4503; 0.3271 0.0176 0.7059; 0.4953 0.2356 0.6880; 0.3112 0.1856 0.9129; 0.5086 0.4339 0.9476; 0.3550 0.5164 0.2397; 0.5107 0.7577 0.2255; 0.3289 0.6829 0.4491; 0.5305 0.9222 0.4553; 0.2823 0.5053 0.7101; 0.4963 0.6742 0.7237; 0.3203 0.6729 0.9324; 0.4999 0.9153 0.9179; 0.6722 0.0079 0.2278; 0.8307 0.2266 0.1900; 0.6745 0.1704 0.4459; 0.8365 0.4006 0.4475; 0.6558 0.0197 0.6853; 0.8358 0.2396 0.6893; 0.6808 0.1660 0.9299; 0.8138 0.3926 0.9445; 0.6495 0.5212 0.1882; 0.8355 0.7620 0.2277; 0.6959 0.6412 0.4291; 0.8367 0.9201 0.4605; 0.6966 0.4868 0.6830; 0.8112 0.7232 0.6715; 0.7092 0.6348 0.9313; 0.8566 0.9165 0.9438"}}, "notes_on_the_results": {"doubts": ["In r²SCAN, the rock salt phase distorted past our own limit of 0.40 Å rms. It ended 0.41 Å rms from that lattice's sites."]}, "run_times": ["one phase's search with PET-MAD, and its r²SCAN+rVV10 relaxations in our DFT code, 6 runs (96 atoms): 127 to 611 s each on 8 vCPUs (AMD EPYC, Intel Xeon).", "one route's r²SCAN+rVV10 relaxations and elastic bands in our DFT code, with starts and steps from PET-MAD (96 atoms): 2,332 s on 8 vCPUs (Intel Xeon).", "r²SCAN+rVV10 single points in our DFT code, with a search for lower electronic states and Bader charges (96 atoms): 2,110 s on 8 vCPUs (Intel Xeon).", "the phases, bands and saddle relaxed again in r²SCAN, in our DFT code, with steps from PET-MAD (96 atoms): 2,065 s on 8 vCPUs (Intel Xeon).", "r²SCAN single points in our DFT code, with a search for lower electronic states (96 atoms): 573 s on 8 vCPUs (Intel Xeon).", "the phases, bands and saddle relaxed again in PBEsol, in our DFT code, with steps from PET-MAD (96 atoms): 1,628 s on 8 vCPUs (Intel Xeon).", "PBEsol single points in our DFT code, with a search for lower electronic states (96 atoms): 295 s on 8 vCPUs (Intel Xeon).", "the phases, bands and saddle relaxed again in LDA, in our DFT code, with steps from PET-MAD (96 atoms): 4,177 s on 8 vCPUs (Intel Xeon).", "LDA single points in our DFT code, with a search for lower electronic states (96 atoms): 260 s on 8 vCPUs (Intel Xeon).", "HSE06 single points in our DFT code, with a search for lower electronic states (96 atoms): 6,440 s on 16 vCPUs (Intel Xeon)."]}